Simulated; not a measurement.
{"formula": "Ba2TcF8", "space_group": "C2/m", "property": "band gap", "method": {"name": "HSE06, without phonons or spin–orbit coupling", "program": "dft", "known_error": "In our one test on a magnet of a 4d or 5d metal HSE06's gap was about 2 eV wider than the measured one, and in 44 magnetic insulators of 3d metals it missed by 0.7 eV on average."}, "notes": ["The least direct gap is taken within one spin.", "Excitations within a partly filled d shell can absorb light far below this gap.", "Coordinates of k are in the reciprocal axes of the conventional cell.", "The remaining notes are on the crystal's structure and ground state.", "r²SCAN can choose the wrong magnetic order, or give one to a crystal that really has none."], "caution": "The crystal's structure or ground state is in some doubt; see the notes after the results.", "structure": {"cell": {"a": 10.686, "b": 8.011, "c": 4.938, "beta": 109.44}, "sites": [["Ba", "4i", 0.3354, 0, 0.6398], ["Tc", "2a", 0, 0, 0], ["F", "4i", 0.1118, 0, 0.7657], ["F", "4i", 0.4108, 0, 0.1925], ["F", "8j", 0.1179, 0.1689, 0.2412]], "relaxed_in": "r²SCAN", "starting_structure": "a calculated one from the Alexandria database"}, "values": {"band_gap_eV": 4.3, "gap_type": "between opposite spins", "valence_top_at": "zone-boundary point k = (1, 0, 0)", "conduction_bottom_at": "zone-boundary point k = (1, 0, 0)", "least_direct_gap_eV": 5.44, "least_direct_gap_at": "zone-boundary point k = (0.5, 0.5, −0.5)"}, "ground_state": {"method": "r²SCAN", "program": "dft", "energy_above_hull_meV_per_atom": 44, "band_gap_eV": 2.66, "magnetic_order": "ferromagnetic", "kind_of_order_is_decided_in_this_method": false}, "notes_on_the_results": {"notes": ["The valence top is in the majority spin, and the conduction bottom in the other.", "The remaining notes are on the crystal's structure and ground state.", "The magnetic order is undecided, since the lowest states are too close to rank with confidence."]}, "run_times": {"this_property": ["HSE06 single point with band energies (11 atoms, 36 k-points, bands at 4 k-points, spin-polarised): 15 s on 16 vCPUs (AMD EPYC)."]}}